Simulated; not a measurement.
{"formula": "Ti3Mn5B2", "space_group": "P4/mbm", "property": "electric field gradients and quadrupole couplings", "method": {"name": "r²SCAN", "program": "dft", "known_error": "In our tests on 74 crystals, none a known magnet or with a U, 83 quadrupole couplings lay typically 10% from the measured ones, but small ones can be far off, and in four salts with nearly degenerate d orbitals Fe's Mössbauer splittings were mostly 1.6 to 3 times too large."}, "notes": ["The gradients are for atoms at rest. Vzz is the tensor's principal value of largest size. A coupling is the size of eQVzz/h, for the isotope's tabulated quadrupole moment Q (Stone, IAEA, INDC(NDS)-0833, 2021). A site's number counts its element's sites in the structure's order.", "The gradients are those of the magnetic state, whose order, uneven filling of the orbitals or slight distortion can give a site a gradient or an asymmetry that the structure's symmetry forbids. Where it makes a site's atoms differ, the largest is given. An NQR line leaves out the hyperfine field of that order, which would split it.", "The remaining notes are on the crystal's structure and ground state.", "r²SCAN can give a metal moments that are too large, or that the real one lacks, and can choose the wrong order."], "caution": "Some of these results are doubtful; see the notes after them.", "structure": {"cell": {"a": 8.762, "c": 3.094}, "sites": [["Ti", "2a", 0, 0, 0], ["Ti", "4g", 0.1718, 0.6718, 0], ["Mn", "2c", 0, 0.5, 0.5], ["Mn", "8j", 0.0701, 0.2195, 0.5], ["B", "4g", 0.3793, 0.8793, 0]], "relaxed_in": "r²SCAN", "starting_structure": "a guess, made by putting other elements into another crystal's structure, and relaxing or resizing it with learned potentials"}, "values": {"sites": {"Ti1": {"Vzz_1e21_V_per_m2": -1.64, "asymmetry": 0.0, "isotope": "49Ti", "quadrupole_coupling_size_MHz": 9.77, "highest_NQR_line_MHz": 2.09}, "Ti2": {"Vzz_1e21_V_per_m2": -0.97, "asymmetry": 0.33, "isotope": "49Ti", "quadrupole_coupling_size_MHz": 5.8, "highest_NQR_line_MHz": 1.23}, "Mn1": {"Vzz_1e21_V_per_m2": -5.37, "asymmetry": 0.73, "isotope": "55Mn", "quadrupole_coupling_size_MHz": 42.9, "highest_NQR_line_MHz": 11.9}, "Mn2": {"Vzz_1e21_V_per_m2": -3.66, "asymmetry": 0.82, "isotope": "55Mn", "quadrupole_coupling_size_MHz": 29.2, "highest_NQR_line_MHz": 7.96}, "B": {"Vzz_1e21_V_per_m2": -0.49, "asymmetry": 0.04, "Vzz_axis": "along c", "isotope": "11B", "quadrupole_coupling_size_MHz": 0.484, "highest_NQR_line_MHz": 0.242}}}, "ground_state": {"method": "r²SCAN", "program": "dft", "energy_above_hull_meV_per_atom": 77, "magnetic_order": "ferrimagnetic"}, "notes_on_the_results": {"notes": ["By Löwdin's projections, B's p orbital along the axis of Vzz holds 0.98 electrons, and the two across it 0.99 each on average. These counts move charge from anions to cations, so they compare only between sites with like neighbours, and to about 0.03 electron. In our tests an imbalance of under 0.2 electron followed the gradient poorly.", "At Ti1, Ti2, Mn1 and Mn2, a coarser mesh of k-points may change the gradient by up to a quarter, or by 0.04 × 10²¹ V/m² where it is small.", "Where the asymmetry is near 1, Vzz's sign and axis say little."]}, "run_times": {"this_property": ["r²SCAN single point with electric field gradients, 2 runs (20 atoms, spin-polarised): 58 s (352 k-points) and 1.7 min (792 k-points) on 16 vCPUs (Intel Xeon).", "r²SCAN single point (20 atoms, 352 k-points, spin-polarised): 68 s on 16 vCPUs (Intel Xeon).", "Together these used 60 vCPU-minutes."]}}